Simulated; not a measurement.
{"formula": "YAg6Ge2", "space_group": "P4/mmm", "property": "optical response and colour of a metal", "method": {"name": "r²SCAN", "program": "dft", "known_error": "In our tests on 21 metals, its reflectance near 633 nm missed the measured one by 4 percentage points in the median, but by 19 to 28 in copper, TiN and AuAl₂, and in an earlier test by 38 in VN."}, "notes": ["The spectrum is that of independent particles, without local fields or spin–orbit coupling. The free electrons' damping isn't calculated, but taken as 0.1 eV. The transitions between bands are smeared by 0.1 eV, and their lifetimes, which would smooth peaks and dips, are left out.", "A reflectance is a flat surface's at normal incidence, and the colour is that of its mirror reflection in daylight. They and ε are means over polarisations. The film is free-standing and has that mean ε, and the sunlight is AM1.5G. The sphere is far smaller than the wavelength, and a value for a range is a mean over photon energy. The dip is the lowest clear local minimum from 390 to 750 nm, and its place is only rough.", "r²SCAN puts the filled d bands of Ag too high, so any transitions from them begin too low, in a true metal by some tenths of an eV.", "The lowest plasmon is taken as the first energy at which ε₁ rises through zero with an ε₂ under 2, or under 5 if that zero is sharp. The strongest peak of energy loss can lie far higher. Over 8 eV ε₁ often grazes zero, so the plasmon can be many eV wide, and another zero could have counted. Its energy hasn't been tested against measurement."], "values": {"unscreened_plasma_energy_of_free_electrons_eV": 5.19, "least_unscreened_plasma_energy_over_polarisations_eV": 4.79, "polarisation_of_plasmon_and_onset": "along c", "lowest_plasmon_eV": 10.6, "interband_onset_eV": null, "reflectance_percent": {"450 nm": 47, "550 nm": 61, "633 nm": 65, "650 nm": 65}, "permittivity_at_633_nm": {"ε1": -9.8, "ε2": 13}, "dip_in_reflectance": {"wavelength_nm": 420, "reflectance_percent": 40}, "interband_ε2": {"0.5 eV": 86, "0.75 eV": 67, "1 eV": 31, "1.25 eV": 23, "1.5 eV": 19, "2 eV": 13, "3 eV": 8.5, "5 eV": 5.5}, "plasmonic_quality_−ε1/ε2_at_633_nm": 0.73, "colour_CIELAB": {"L*": 82, "a*": -1, "b*": 13, "C*": 13}, "sunlight_absorbed_by_an_opaque_piece_percent": 32, "daylight_through_a_10_nm_film_percent": 36, "width_of_hyperbolic_range_eV": 0.0, "absorption_of_a_small_sphere_in_water_um2_per_um3": {"400 to 700 nm": 25, "700 to 1350 nm": 4.5}, "mean_interband_ε2_from_800_to_2500_nm": 42}, "structure": {"cell": {"a": 4.144, "c": 9.779}, "sites": [["Y", "1a", 0, 0, 0], ["Ag", "1b", 0, 0, 0.5], ["Ag", "1d", 0.5, 0.5, 0.5], ["Ag", "4i", 0, 0.5, 0.2906], ["Ge", "2h", 0.5, 0.5, 0.1225]], "relaxed_in": "r²SCAN", "starting_structure": "a calculated one from the Alexandria database"}, "ground_state": {"method": "r²SCAN", "program": "dft", "energy_above_hull_meV_per_atom": 50, "magnetic_order": "none"}, "notes_on_the_results": {"notes": ["The free electrons' plasma energy is 5.19 eV (4.8 across c and 5.9 along c). The plasmon is given for light polarised along c, where the crystal conducts best. With the transitions between bands, the lowest plasmon lies at 10.60 eV, where that polarisation's ε₁ rises through zero and ε₂, with the free electrons' part, is 1.3.", "Up to 8 eV, the mean ε₂ of the transitions between bands has a local peak of 10 at 3.3 eV. For light polarised along c, the ε₂ of the transitions between bands is already over 1 at 0.3 eV, the lowest energy that is looked at, so no onset is given. A clear window, in which it stays under 1 just above the plasmon, is looked for only where the plasmon lies under 5 eV.", "At 633 nm, by axis, ε is −7.4 + 13i across c and −15 + 14i along c. Depending on the polarisation, it reflects 61% across c and 73% along c, a contrast of 13 points by the unrounded values.", "Between 0.5 and 5 eV, a small sphere of it in water absorbs with its most prominent peak at 2.80 eV, where its cross-section for each volume is 38 μm² per μm³ and ε is −3.6 + 7.0i for the polarisation that absorbs most. By 5 eV that cross-section has risen further, to 84. The sphere's plasmon needs ε₁ near −3.5 and a small ε₂.", "From 2.91 eV to 3.31 eV, ε₁ is negative for one polarisation and positive for another. But to count as hyperbolic it has to be larger in size than ε₂ in both, and no such range is 0.05 eV wide. Within that stretch it comes nearest at 3.08 eV, where ε is 1.8 + 9.3i across c and −4.1 + 9.3i along c."]}, "run_times": {"this_property": ["r²SCAN single point with independent-particle optics (9 atoms, 384 k-points, 192-point k-mesh for the optics, 134 bands, k·p interpolation between the k-points): 75 s on 4 vCPUs (AMD EPYC)."]}}